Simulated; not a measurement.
{"series": "Ions by the loss of OH from MoOₙ(OH)2, in the gas", "what_changes": "the number of O ligands, n", "about": "These values are gathered from the members' own records, and the series may have further members that aren't given here. A pair of members is compared in the methods that have both. The methods disagree on it if two put it in opposite orders, each by more than any stated margin, and it's otherwise too close to tell if one is within that margin. Signs are counted likewise. A percentage is null where the mean size is within the margin. Agreement between methods doesn't show that they're right.", "quantities": [{"quantity": "the threshold at 0 K of dissociative attachment, with the electron on what is lost, in eV", "methods_and_checks": ["A threshold is the least energy that an electron has to bring for the parts at rest, with no barrier or resonance calculated, and a negative one means that the step gives out energy. Single points in PySCF, in a triple-zeta basis with diffuse functions (quadruple zeta for CCSD(T)), on ωB97X-D3(BJ) structures, with a shared spin–orbit shift and, unless the value is vertical, zero-point energy. A member may never have been made. Each ion has the lowest form that any start reached. Other isomers weren't searched for, and may lie lower. Thresholds of attachment aren't checked against measurements."], "members": [{"member": "e⁻ + Mo(OH)2 → Mo(OH) + OH⁻", "ωB97M-V": 2.56, "PBE0-D3(BJ)": 2.58, "r²SCAN-D4": 2.58, "B2GP-PLYP-D3(BJ)": 2.6, "CCSD(T)": 2.55}, {"member": "e⁻ + MoO(OH)2 → MoO(OH) + OH⁻", "note": "The singlet of MoO(OH)2 lies too close to its triplet to be sure of its spin.", "ωB97M-V": 2.69, "PBE0-D3(BJ)": 2.7, "r²SCAN-D4": 2.73, "B2GP-PLYP-D3(BJ)": 2.66, "CCSD(T)": 2.58}, {"member": "e⁻ + MoO2(OH)2 → MoO2(OH) + OH⁻", "ωB97M-V": 2.82, "PBE0-D3(BJ)": 2.96, "r²SCAN-D4": 3.07, "B2GP-PLYP-D3(BJ)": 2.95, "CCSD(T)": 2.83}], "agreement": {"margin": 0.05, "all methods": {"on_each_member's_sign": {"agree": 3, "disagree": 0}, "on_each_pair's_order": {"agree": 2, "disagree": 0, "too_close_to_tell": 1}}, "PBE0-D3(BJ) against ωB97M-V": {"on_each_member's_sign": {"agree": 3, "disagree": 0}, "on_each_pair's_order": {"agree": 3, "disagree": 0}, "mean_difference": 0.0567, "mean_absolute_difference_as_percent_of_the_mean_size": 2.1, "mean_absolute_difference_in_changes_between_members_as_percent_of_their_mean_size": 50.0}, "r²SCAN-D4 against ωB97M-V": {"on_each_member's_sign": {"agree": 3, "disagree": 0}, "on_each_pair's_order": {"agree": 3, "disagree": 0}, "mean_difference": 0.103, "mean_absolute_difference_as_percent_of_the_mean_size": 3.8, "mean_absolute_difference_in_changes_between_members_as_percent_of_their_mean_size": 88.5}, "B2GP-PLYP-D3(BJ) against ωB97M-V": {"on_each_member's_sign": {"agree": 3, "disagree": 0}, "on_each_pair's_order": {"agree": 3, "disagree": 0}, "mean_difference": 0.0467, "mean_absolute_difference_as_percent_of_the_mean_size": 2.5, "mean_absolute_difference_in_changes_between_members_as_percent_of_their_mean_size": 61.5}, "CCSD(T) against ωB97M-V": {"on_each_member's_sign": {"agree": 3, "disagree": 0}, "on_each_pair's_order": {"agree": 2, "disagree": 0, "too_close_to_tell": 1}, "mean_difference": -0.0367, "mean_absolute_difference_as_percent_of_the_mean_size": 1.6, "mean_absolute_difference_in_changes_between_members_as_percent_of_their_mean_size": 46.2}}}, {"quantity": "the threshold at 0 K of dissociative ionisation, in eV", "methods_and_checks": ["A threshold is the least energy that an electron has to bring for the parts at rest, with no barrier or resonance calculated, and a negative one means that the step gives out energy. Single points in PySCF, in a triple-zeta basis with diffuse functions (quadruple zeta for CCSD(T)), on ωB97X-D3(BJ) structures, with a shared spin–orbit shift and, unless the value is vertical, zero-point energy. A member may never have been made. Each ion has the lowest form that any start reached. Other isomers weren't searched for, and may lie lower. The check that follows covers only the members that are marked as within it. On 16 measured thresholds of dissociative ionisation (of halomethanes, three hydrides and three carbonyls), ωB97M-V is off by a mean of 0.25 eV (2.1%), which passes the limit of 3% that was set beforehand, as do its trends."], "members": [{"member": "e⁻ + Mo(OH)2 → Mo(OH)⁺ + OH + 2 e⁻", "ωB97M-V": 11.66, "PBE0-D3(BJ)": 11.73, "r²SCAN-D4": 11.95, "B2GP-PLYP-D3(BJ)": 11.79, "CCSD(T)": 11.91}, {"member": "e⁻ + MoO(OH)2 → MoO(OH)⁺ + OH + 2 e⁻", "note": "The singlet of MoO(OH)2 lies too close to its triplet to be sure of its spin.", "ωB97M-V": 12.25, "PBE0-D3(BJ)": 12.26, "r²SCAN-D4": 12.41, "B2GP-PLYP-D3(BJ)": 12.25, "CCSD(T)": 12.36}, {"member": "e⁻ + MoO2(OH)2 → MoO2(OH)⁺ + OH + 2 e⁻", "ωB97M-V": 13.58, "PBE0-D3(BJ)": 13.52, "r²SCAN-D4": 13.55, "B2GP-PLYP-D3(BJ)": 13.4, "CCSD(T)": 13.53}], "agreement": {"margin": 0.05, "all methods": {"on_each_member's_sign": {"agree": 3, "disagree": 0}, "on_each_pair's_order": {"agree": 3, "disagree": 0}}, "PBE0-D3(BJ) against ωB97M-V": {"on_each_member's_sign": {"agree": 3, "disagree": 0}, "on_each_pair's_order": {"agree": 3, "disagree": 0}, "mean_difference": 0.00667, "mean_absolute_difference_as_percent_of_the_mean_size": 0.4, "mean_absolute_difference_in_changes_between_members_as_percent_of_their_mean_size": 6.8}, "r²SCAN-D4 against ωB97M-V": {"on_each_member's_sign": {"agree": 3, "disagree": 0}, "on_each_pair's_order": {"agree": 3, "disagree": 0}, "mean_difference": 0.14, "mean_absolute_difference_as_percent_of_the_mean_size": 1.3, "mean_absolute_difference_in_changes_between_members_as_percent_of_their_mean_size": 16.7}, "B2GP-PLYP-D3(BJ) against ωB97M-V": {"on_each_member's_sign": {"agree": 3, "disagree": 0}, "on_each_pair's_order": {"agree": 3, "disagree": 0}, "mean_difference": -0.0167, "mean_absolute_difference_as_percent_of_the_mean_size": 0.8, "mean_absolute_difference_in_changes_between_members_as_percent_of_their_mean_size": 16.1}, "CCSD(T) against ωB97M-V": {"on_each_member's_sign": {"agree": 3, "disagree": 0}, "on_each_pair's_order": {"agree": 3, "disagree": 0}, "mean_difference": 0.103, "mean_absolute_difference_as_percent_of_the_mean_size": 1.1, "mean_absolute_difference_in_changes_between_members_as_percent_of_their_mean_size": 15.6}}}, {"quantity": "the threshold at 0 K of dissociative attachment, with the electron on what remains, in eV", "methods_and_checks": ["A threshold is the least energy that an electron has to bring for the parts at rest, with no barrier or resonance calculated, and a negative one means that the step gives out energy. Single points in PySCF, in a triple-zeta basis with diffuse functions (quadruple zeta for CCSD(T)), on ωB97X-D3(BJ) structures, with a shared spin–orbit shift and, unless the value is vertical, zero-point energy. A member may never have been made. Each ion has the lowest form that any start reached. Other isomers weren't searched for, and may lie lower. Thresholds of attachment aren't checked against measurements."], "members": [{"member": "e⁻ + Mo(OH)2 → Mo(OH)⁻ + OH", "ωB97M-V": 3.53, "PBE0-D3(BJ)": 3.65, "r²SCAN-D4": 3.7, "B2GP-PLYP-D3(BJ)": 3.69, "CCSD(T)": 3.53}, {"member": "e⁻ + MoO(OH)2 → MoO(OH)⁻ + OH", "note": "The singlet of MoO(OH)2 lies too close to its triplet to be sure of its spin.", "ωB97M-V": 3.33, "PBE0-D3(BJ)": 3.45, "r²SCAN-D4": 3.57, "B2GP-PLYP-D3(BJ)": 3.42, "CCSD(T)": 3.3}, {"member": "e⁻ + MoO2(OH)2 → MoO2(OH)⁻ + OH", "ωB97M-V": 2.55, "PBE0-D3(BJ)": 2.78, "r²SCAN-D4": 3.02, "B2GP-PLYP-D3(BJ)": 2.89, "CCSD(T)": 2.65}], "agreement": {"margin": 0.05, "all methods": {"on_each_member's_sign": {"agree": 3, "disagree": 0}, "on_each_pair's_order": {"agree": 3, "disagree": 0}}, "PBE0-D3(BJ) against ωB97M-V": {"on_each_member's_sign": {"agree": 3, "disagree": 0}, "on_each_pair's_order": {"agree": 3, "disagree": 0}, "mean_difference": 0.157, "mean_absolute_difference_as_percent_of_the_mean_size": 5.0, "mean_absolute_difference_in_changes_between_members_as_percent_of_their_mean_size": 11.2}, "r²SCAN-D4 against ωB97M-V": {"on_each_member's_sign": {"agree": 3, "disagree": 0}, "on_each_pair's_order": {"agree": 3, "disagree": 0}, "mean_difference": 0.293, "mean_absolute_difference_as_percent_of_the_mean_size": 9.4, "mean_absolute_difference_in_changes_between_members_as_percent_of_their_mean_size": 30.6}, "B2GP-PLYP-D3(BJ) against ωB97M-V": {"on_each_member's_sign": {"agree": 3, "disagree": 0}, "on_each_pair's_order": {"agree": 3, "disagree": 0}, "mean_difference": 0.197, "mean_absolute_difference_as_percent_of_the_mean_size": 6.3, "mean_absolute_difference_in_changes_between_members_as_percent_of_their_mean_size": 25.5}, "CCSD(T) against ωB97M-V": {"on_each_member's_sign": {"agree": 3, "disagree": 0}, "on_each_pair's_order": {"agree": 3, "disagree": 0}, "mean_difference": 0.0233, "mean_absolute_difference_as_percent_of_the_mean_size": 1.4, "mean_absolute_difference_in_changes_between_members_as_percent_of_their_mean_size": 13.3}}}]}